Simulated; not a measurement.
{"formula": "Bi2Te3", "space_group": "C2/m", "property": "refractive index and optical absorption", "method": {"name": "r²SCAN with spin–orbit coupling, by independent particles, with the shift that would give HSE06's gap without the coupling, and without excitons, local fields or phonons", "program": "dft", "known_error": "In our tests it missed 15 measured gaps of compounds of Tl, Pb or Bi by 0.4 eV on average, mostly too low, and eight refractive indices were 4% too high."}, "notes": ["Each transition is smeared by 0.1 eV, which limits how well an onset is placed.", "Local fields would lower the index and the absorption most for light polarised perpendicular to its layers. In our tests on four layered semiconductors, that index less the one within the layers was 0.2 to 0.6 too high, so a large birefringence may be half the real one, and a small one many times too small or of the wrong sign.", "The remaining notes are on the crystal's structure and ground state.", "A crystal with this formula and space group has been made, but this one began from another, predicted structure, and needn't have the same arrangement of atoms.", "The ground state's two gaps alone don't show whether spin–orbit coupling has inverted the bands.", "Without spin–orbit coupling, the gap in r²SCAN+rVV10 of a compound of Pb, Bi or Po can be far wider than the real one, as it is in PbTe and Bi₂Te₃.", "With spin–orbit coupling a gap in r²SCAN+rVV10 is usually too narrow, unless the bands are inverted, so it needn't be nearer the real one than the gap without."], "structure": {"cell": {"a": 15.362, "b": 4.373, "c": 10.594, "beta": 95.57}, "sites": [["Bi", "4i", 0.1173, 0, 0.4621], ["Bi", "4i", 0.3076, 0, 0.8647], ["Te", "4i", 0.1213, 0, 0.9554], ["Te", "4i", 0.2795, 0, 0.3391], ["Te", "4i", 0.4715, 0, 0.7029]], "relaxed_in": "r²SCAN+rVV10", "starting_structure": "a calculated one from the Open Quantum Materials Database"}, "values": {"refractive_index_at_long_wavelengths": 5.39, "electronic_permittivity": 29.1, "refractive_index_at_589_nm": 4.67, "refractive_index_at_589_nm_by_polarisation": {"along b": 4.52, "at 27° from c": 4.08, "at 33° from a": 5.35}, "birefringence_at_long_wavelengths": 1.064, "birefringence_at_589_nm": 1.278, "abbe_number": null, "onset_of_direct_absorption_at_1_per_μm_eV": 0.45, "onset_above_band_gap_eV": 0.04, "onset_of_direct_absorption_at_10_per_μm_eV": 0.93, "direct_absorption_at_589_nm_per_μm": 75, "efficiency_of_an_ideal_solar_cell_0.5_μm_thick_by_direct_absorption_percent": 10.2}, "measured": ["Measured on Bi2Te3 (phase not stated): electronic permittivity 85 (in the basal plane, 15 K, infrared reflectance).", "Measured on Bi2Te3 (R-3m): electronic permittivity 85 (single crystal, in the basal plane, infrared optics).", "Measured on Bi2Te3 (R-3m): electronic permittivity 50 (along c).", "Measured on Bi2Te3 (R-3m): refractive index 9.2 (single crystal, at 11000 nm, 118 K, infrared).", "Measured on Bi2Te3 (phase not stated): refractive index 9.2 (single crystal, in the basal plane, over 8-14 um wavelength).", "Measured on Bi2Te3 (R-3m): refractive index 9 (at 15000 nm)."], "ground_state": {"method": "r²SCAN+rVV10", "program": "dft", "energy_above_hull_meV_per_atom": 24, "magnetic_order": "none"}, "notes_on_the_results": {"notes": ["Every transition is moved up by 0.20 eV, which without the coupling would make the least direct gap 1.14 eV, as in HSE06. The coupling narrows r²SCAN's least direct gap by 0.69 eV, to 0.25 eV, which the shift makes 0.45 eV. It narrows r²SCAN's band gap by 0.52 eV, and the same change turns the 0.93 eV in HSE06 into 0.41 eV.", "Some polarisation reaches 1 per μm at 0.45 eV, and at 0.69 eV all of them do, a spread of 0.24 eV. The first polarisation lies along b and the last at 22° from a, 90° apart.", "Up to 7 eV, the mean ε₂, smoothed by 0.1 eV, has a peak of 32 at 2.0 eV.", "Light of 589 nm lies above the direct gap, so the index there is the real part of a complex one, which we haven't tested and which can change fast with the wavelength. The mean index doesn't rise from 656 nm to 486, where it is 5.11 and 3.61, so it has no Abbe number.", "Sunlight (AM1.5G) offers 66.9 mA/cm² above the band gap of 0.41 eV, of which a film 500 nm thick on a mirror, with no reflection at its front, absorbs 66.6. With only the radiative loss of a perfect absorber with that gap, a film's efficiency would be 10.2%.", "Without the coupling, by the same functional and shift, absorption would reach 1 per μm at 1.18 eV, which is 0.25 eV above its band gap of 0.93 eV; the spread between polarisations would be 0.25 eV; at 589 nm the absorption would be 66 per μm and the index 6.06; a film's efficiency would be 24.1%.", "HSE06's own gap with the coupling is 0.27 eV, where this spectrum takes 0.41.", "The remaining notes are on the crystal's structure and ground state.", "The crystal lies 24 meV per atom above another structure of this formula, a measured one (COD 9012064) in space group R-3m."]}, "run_times": {"this_property": ["r²SCAN single point, 2 runs (10 atoms): 8 s (36 k-points) and 15 s (120 k-points) on 4 vCPUs (AMD EPYC).", "r²SCAN single point with band energies, 3 runs (10 atoms, 81 k-points): from 12 s (bands at 133 k-points) to 13 s (bands at 78 k-points) on 16 vCPUs (AMD EPYC), summing to 38 s.", "r²SCAN single point with band energies (10 atoms, 81 k-points, bands at 27 k-points): 19 s on 4 vCPUs (AMD EPYC).", "HSE06 single point with band energies (10 atoms, 48 k-points, bands at 9 k-points): 36 s on 16 vCPUs (AMD EPYC).", "r²SCAN+SOC single point with band energies (10 atoms, 48 k-points, with a search for the band edges over many further k-points): 26 s on 16 vCPUs (AMD EPYC).", "r²SCAN+SOC ground state and band symmetries (10 atoms, 144 k-points): 2.1 min on 16 vCPUs (AMD EPYC).", "r²SCAN+SOC single point with independent-particle optics (10 atoms, 96 k-points, 768-point k-mesh for the optics, 278 bands): 6.7 min on 16 vCPUs (AMD EPYC).", "r²SCAN single point with independent-particle optics (10 atoms, 96 k-points, 768-point k-mesh for the optics, 139 bands): 58 s on 16 vCPUs (AMD EPYC).", "r²SCAN single point with independent-particle optics (10 atoms, 108 k-points, 139 bands, k·p interpolation between the k-points): 1.8 min on 4 vCPUs (AMD EPYC).", "Together these used 3.2 vCPU-hours."]}}